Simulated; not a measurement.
{"formula": "YAu3Ga", "space_group": "Pnma", "property": "Bader charges", "method": {"name": "r²SCAN, with Bader's analysis of the density", "program": "our DFT code", "known_error": "In our tests on over 100 crystals, our DFT code's and VASP's mean charges of an element differed by 0.01 e in the median, and by about 0.3 e at most, in perchlorates, where our DFT code's match a calculation with all the electrons."}, "notes": ["Sites are numbered by element in the order of the structure's list, and are given only where an element's atoms differ by 0.05 e or more.", "A Bader charge is not an oxidation state: in a salt it's usually smaller, and in an alloy it also counts how the atoms share the space.", "Our own script averages the atoms' charges, and gives any maximum of the density on a bond between two like atoms of a non-metal or metalloid to those atoms.", "Electrons between the atoms, as in an electride, count as an atom's unless the density has a maximum there.", "The values leave out spin–orbit coupling."], "structure": {"cell": {"a": 8.983, "b": 4.74, "c": 9.144}, "sites": [["Y", "4c", 0.2362, 0.25, 0.0022], ["Au", "4c", 0.0734, 0.25, 0.3962], ["Au", "4c", 0.392, 0.25, 0.3447], ["Au", "4c", 0.3957, 0.25, 0.6569], ["Ga", "4c", 0.1114, 0.25, 0.6727]], "relaxed_in": "r²SCAN", "starting_structure": "a calculated one from the Alexandria database"}, "values": {"mean_charges_e": {"Y": 1.84, "Au": -0.75, "Ga": 0.42}, "charges_of_unlike_sites_e": {"Au1": -0.73, "Au2": -0.7, "Au3": -0.83}, "mean_basin_volumes_Å3": {"Y": 14.8, "Au": 22.8, "Ga": 14.0}}, "ground_state": {"method": "r²SCAN", "program": "our DFT code", "energy_above_hull_meV_per_atom": 20, "magnetic_order": "none"}, "run_times": {"this_property": ["Our DFT code, r²SCAN single point with Bader charges (20 atoms, 224 k-points): 33 s on 16 vCPUs (Intel Xeon)."]}}